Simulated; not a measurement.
{"formula": "Dy4RhIn", "space_group": "F-43m", "property": "orbital make-up of the electronic states", "method": {"name": "r²SCAN, with Löwdin's projections of the states", "program": "our DFT code", "known_error": "In our tests on 61 crystals, our DFT code and VASP agreed within 0.05 eV on a centre and 1 point on a share nine times in ten, but another choice of orbitals often changes a share by 10 to 60% of itself, and typically moves a centre by 0.1 eV, or by 0.3 for an early metal's d and 0.7 for a metal's p."}, "notes": ["Our DFT code projects the states on free atoms' orbitals, made orthogonal by Löwdin's method, and our own script averages over energy, so counts and shares are approximate.", "A shell's centre is the mean energy of the middle 80% of its filled states, over all its element's atoms, and its marks are the means around their 10% and 90% points. Its count includes its share of the bonds, so a formally empty shell has one too.", "Energies are from the Fermi level, and states are counted down to −12 eV, or −17 for Dy 5d, In 5s and In 5p. A shell may have gaps between its marks, so its centre is a mean and needn't be a level. Weight in a distant band can pull a mark far out, and the centre too.", "Densities of states are of both spins, and are converged to about 5%, except beside narrow peaks and in dips. Those at the Fermi level are averaged over about 0.1 eV, so beside a steep edge they take in its tail.", "The rest of the states lies in shells that aren't named, such as most elements' outer s, or in no orbital, as between the atoms. Most metals' empty p shells aren't projected on, so their neighbours' counts and shares take in part of that weight.", "The d shell of Dy is wide enough to take in part of the neighbours' states, so its weight in the filled states and at the Fermi level can be too high.", "These states are calculated without spin–orbit coupling, which would split In 5p.", "The remaining notes are on the crystal's structure and ground state.", "Dy is calculated as trivalent, with its 4f electrons held in the core, so their moment and levels are left out. Its PAW file is pslibrary's, regenerated with an added f projector that was set by agreement with VASP."], "structure": {"cell": {"a": 13.578}, "sites": [["Dy", "16e", 0.0992, 0.0992, 0.0992], ["Dy", "24f", 0.3115, 0, 0], ["Dy", "24g", 0.5606, 0.25, 0.25], ["Rh", "16e", 0.8922, 0.8922, 0.8922], ["In", "16e", 0.3327, 0.3327, 0.3327]], "relaxed_in": "r²SCAN", "starting_structure": "a calculated one from the Materials Project"}, "values": {"filled_shells": {"Dy 5d": {"electrons_per_atom": 2.0, "centre_eV": -1.66, "lower_mark_eV": -3.6, "upper_mark_eV": -0.3}, "Rh 4d": {"electrons_per_atom": 8.4, "centre_eV": -2.75, "lower_mark_eV": -3.3, "upper_mark_eV": -1.9}, "In 5s": {"electrons_per_atom": 1.1, "centre_eV": -5.81, "lower_mark_eV": -7.8, "upper_mark_eV": -3.0}, "In 5p": {"electrons_per_atom": 2.4, "centre_eV": -2.18, "lower_mark_eV": -5.4, "upper_mark_eV": -0.5}}, "states_at_the_fermi_level_per_eV_per_atom": 0.51, "mean_states_per_eV_per_atom_in_ranges_from_the_fermi_level": {"−1.5 to 0 eV": 0.7, "−0.3 to 0 eV": 0.53, "0 to 0.3 eV": 0.73, "0 to 1.5 eV": 0.86}, "shares_at_the_fermi_level_percent": {"Dy 5d": 73, "In 5p": 9, "Rh 4d": 5, "the rest": 13}, "states_at_the_fermi_level_per_eV_per_atom_of_its_element": {"Dy 5d": 0.55, "Rh 4d": 0.14, "In 5s": 0.009, "In 5p": 0.29}}, "ground_state": {"method": "r²SCAN", "program": "our DFT code", "energy_above_hull_meV_per_atom": 0, "magnetic_order_without_4f_moments": "none"}, "notes_on_the_results": {"notes": ["Within 1.5 eV of the Fermi level the density of states, per eV and atom and averaged over about 0.1 eV, is highest (1.28) at the upper end of that range. Within 1.5 eV of the Fermi level it is lowest (0.36) at the lower end of that range."]}, "run_times": {"this_property": ["Our DFT code, r²SCAN single point with density of states (24 atoms, 5×5×5 k-mesh, 9×9×9 k-mesh for the density of states): 1.7 min on 16 vCPUs (AMD EPYC)."]}}